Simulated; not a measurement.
{"formula": "Tl3Bi2ScSe6", "space_group": "C2/m", "property": "electric field gradients and quadrupole couplings", "method": {"name": "r²SCAN+rVV10", "program": "dft", "known_error": "In our tests on 74 crystals, 83 quadrupole couplings of various elements lay typically 10% from the measured ones, and within 25% four times in five, though small ones can be far off."}, "notes": ["The gradients are for atoms at rest. Vzz is the tensor's principal value of largest size. A coupling is the size of eQVzz/h, for the isotope's tabulated quadrupole moment Q (Stone, IAEA, INDC(NDS)-0833, 2021, and for Bi arXiv:2503.19488). A site's number counts its element's sites in the structure's order. The gradients are calculated with harder PAW data than usual, which can change the gradients at elements other than Bi by about a tenth.", "Spin–orbit coupling is left out, which can move the gradients at and beside Tl and Bi. In our tests it moved some heavy elements' by next to nothing, and Bi's in Bi₂Se₃ by over half.", "The remaining notes are on the crystal's structure and ground state.", "The ground state's two gaps alone don't show whether spin–orbit coupling has inverted the bands.", "Without spin–orbit coupling, the gap in r²SCAN+rVV10 of a compound of Pb, Bi or Po can be far wider than the real one, as it is in PbTe and Bi₂Te₃.", "With spin–orbit coupling a gap in r²SCAN+rVV10 is usually too narrow, unless the bands are inverted, so it needn't be nearer the real one than the gap without."], "values": {"sites": {"Tl1": {"Vzz_1e21_V_per_m2": -8.26, "asymmetry": 0.75}, "Tl2": {"Vzz_1e21_V_per_m2": -7.01, "asymmetry": 0.18}, "Bi": {"Vzz_1e21_V_per_m2": -2.63, "asymmetry": 0.24, "Vzz_axis": "at 51° to its shortest bond (to Se)", "isotope": "209Bi", "quadrupole_coupling_size_MHz": 26.8, "highest_NQR_line_MHz": 4.45}, "Sc": {"Vzz_1e21_V_per_m2": 0.33, "asymmetry": 0.76, "isotope": "45Sc", "quadrupole_coupling_size_MHz": 1.74, "highest_NQR_line_MHz": 0.351}, "Se1": {"Vzz_1e21_V_per_m2": -11.9, "asymmetry": 0.14}, "Se2": {"Vzz_1e21_V_per_m2": -12.2, "asymmetry": 0.06}}}, "structure": {"cell": {"a": 7.198, "b": 12.445, "c": 7.941, "beta": 107.51}, "sites": [["Tl", "2a", 0, 0, 0], ["Tl", "4g", 0, 0.3288, 0], ["Bi", "4h", 0, 0.1662, 0.5], ["Sc", "2d", 0, 0.5, 0.5], ["Se", "4i", 0.2571, 0, 0.7112], ["Se", "8j", 0.2256, 0.3432, 0.7074]], "relaxed_in": "r²SCAN+rVV10", "starting_structure": "a calculated one from the Alexandria database"}, "ground_state": {"method": "r²SCAN+rVV10", "program": "dft", "energy_above_hull_meV_per_atom": 4, "magnetic_order": "none"}, "notes_on_the_results": {"notes": ["By Löwdin's projections, Bi's p orbital along the axis of Vzz holds 0.76 electrons, and the two across it 0.76 each on average. These counts move charge from anions to cations, so they compare only between sites with like neighbours, and to about 0.03 electron. In our tests an imbalance of under 0.2 electron followed the gradient poorly."]}, "run_times": {"this_property": ["r²SCAN+rVV10 single point with electric field gradients (12 atoms, 108 k-points, 800 eV cutoff): 35 s on 16 vCPUs (Intel Xeon).", "r²SCAN+rVV10 single point (12 atoms, 108 k-points): 8 s on 16 vCPUs (AMD EPYC).", "Together these used 11 vCPU-minutes."]}}